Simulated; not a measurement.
{"formula": "Sr3MgSi2O8", "space_group": "P-3m1", "property": "orbital make-up of the electronic states", "method": {"name": "r²SCAN, with Löwdin's projections of the states", "program": "our DFT code", "known_error": "In our tests on 61 crystals, our DFT code and VASP agreed within 0.05 eV on a centre and 1 point on a share nine times in ten, but another choice of orbitals often changes a share by 10 to 60% of itself, and typically moves a centre by 0.1 eV, or by 0.3 for an early metal's d and 0.7 for a metal's p."}, "notes": ["Our DFT code projects the states on free atoms' orbitals, made orthogonal by Löwdin's method, and our own script averages over energy, so counts and shares are approximate.", "A shell's centre is the mean energy of the middle 80% of its filled states, over all its element's atoms, and its marks are the means around their 10% and 90% points. Its count includes its share of the bonds, so a formally empty shell has one too.", "What a shell has below the lowest energy that is counted, as in the 2s bands of N, O and F, is left out, so its count can be short.", "Energies are from the valence-band top, and states are counted down to −12 eV. A shell may have gaps between its marks, so its centre is a mean and needn't be a level. Weight in a distant band can pull a mark far out, and the centre too.", "The shares of the highest filled and the lowest empty state are means over any states that are degenerate with them. Those within 0.3 eV can differ, since a flatter band nearby can outweigh that state.", "The empty d shell of Sr is projected on for the shares, and not for the counts.", "The d shell of Sr is wide enough to take in part of the neighbours' states, so its weight in the filled states can be too high.", "The remaining notes are on the crystal's structure and ground state.", "The gap in r²SCAN is typically 20 to 30% too narrow, by our tests."], "caution": "Some of these results are doubtful; see the notes after them.", "values": {"filled_shells": {"Si 3p": {"electrons_per_atom": 0.9, "centre_eV": -3.51, "lower_mark_eV": -4.4, "upper_mark_eV": -1.8}, "O 2p": {"electrons_per_atom": 5.3, "centre_eV": -2.04, "lower_mark_eV": -4.5, "upper_mark_eV": -0.4}}, "shares_within_0.3_eV_of_the_valence_band_top_percent": {"O 2p": 96, "Sr 4d": 3, "the rest": 1}, "shares_within_0.3_eV_of_the_conduction_band_bottom_percent": {"Sr 4d": 13, "O 2p": 3, "Si 3p": 2, "the rest": 83}, "shares_of_the_highest_filled_state_percent": {"O 2p": 97, "Sr 4d": 2, "the rest": 1}, "shares_of_the_lowest_empty_state_percent": {"Sr 4d": 11, "Si 3p": 2, "O 2p": 1, "the rest": 86}}, "structure": {"cell": {"a": 5.449, "c": 6.925}, "sites": [["Sr", "1a", 0, 0, 0], ["Sr", "2d", "1/3", "2/3", 0.3419], ["Mg", "1b", 0, 0, 0.5], ["Si", "2d", "1/3", "2/3", 0.7775], ["O", "2d", "1/3", "2/3", 0.0075], ["O", "6i", 0.1733, 0.8267, 0.6841]], "relaxed_in": "r²SCAN", "starting_structure": "a calculated one from the Alexandria database"}, "ground_state": {"method": "r²SCAN", "program": "our DFT code", "energy_above_hull_meV_per_atom": 6, "magnetic_order": "none"}, "notes_on_the_results": {"notes": ["The rest of the states lies in shells that aren't named, such as most elements' outer s, or in no orbital, as between the atoms. At the conduction-band bottom it is so large that the named shells are a poor description. Most metals' empty p shells aren't projected on, so their neighbours' counts and shares take in part of that weight.", "The remaining notes are on the crystal's structure and ground state.", "The crystal lies 6 meV per atom above another structure of this formula, one from the Materials Project in space group C2/c."]}, "run_times": {"this_property": ["Our DFT code, r²SCAN single point with density of states, 2 runs (14 atoms, 144 k-points, 1,152-point k-mesh for the density of states): 12 to 15 s each on 16 vCPUs (AMD EPYC).", "Of these, the runs added for the analysis of the shells (methods run: r²SCAN) used 3.2 vCPU-minutes.", "Of these, the runs added for the analysis of the band edges (methods run: r²SCAN) used 4.0 vCPU-minutes.", "A calculation may also rest on runs that weren't added for it."]}}